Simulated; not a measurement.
{"property": "binding of a point defect to a dislocation", "host": "BP", "host_structure": "zinc-blende", "dislocation": "30° Shockley partial", "burgers_vector": "1/6⟨112⟩, 1.85 Å long", "line": "⟨110⟩", "glide_plane": "{111}", "core": "P core", "form": "glide set, with its core atoms paired along the line", "defect": "Ga in place of P", "series": ["Substitutes for P, and its vacancy, at the 30° Shockley partial (P core) in BP, by defect", "Ga in place of P at the dislocations of BP, by dislocation"], "definition": "The defect's energy in the perfect crystal less that at its best place found at the core, each over the same cell without it, so that a positive value means attraction. The defect is defined by the atoms added and removed, and may take any shape. The main value has the Fermi level at the middle of each method's own gap, and on each side the charge that HSE06 makes stable there, among those found. The cores' own bands keep their filling.", "cell": "A periodic cell of 576 atoms, 12.8 Å long along the line, has two straight dislocations of opposite sign, joined by a ribbon of intrinsic stacking fault. Each lies 15 Å from the nearest other, and the cell was strained to cancel its mean stress, except along the line. The two cores are chemically unlike, and can carry opposite charges, which shifts each one's electrostatic potential. One dislocation takes the defect.", "method": "Plane-wave PAW DFT in our DFT code, at 0 K, with no vibrations or spin–orbit coupling. Every run has a cutoff of 330 eV (the middle of its fade, and below the program's default for many elements) and Gaussian smearing of 0.01 eV. r²SCAN relaxed the structures, at its own lattice. The values in HSE06 and a dielectric-dependent r²SCAN hybrid (11.4% exact exchange, which is 1/ε∞ in r²SCAN) are single points on those. Each supercell's energy follows our DFT code's search for lower electronic states, magnetic ones included. The reference is a perfect supercell of 576 atoms with the same length along the line. Forces are under 0.02 eV/Å, at the k-point (¼, ¼, ¼). Charged cells have Kumagai and Oba's correction, with r²SCAN's static permittivity (a mean of 8.8), and the two cells are aligned by the potential at the atoms farthest from the cores. A charge counts only where our own test finds its carriers bound to the defect, and not spread through the cell or along a core. A carrier that only a hybrid's own relaxation would trap is missed.", "search": "At the core the learned potential PET-MAD made 62 relaxations, from unlike sites and from random leaps. At each charge of the main search another learned potential relaxed 39 starts. DFT relaxed 20 structures: the lowest of those and some sites picked for their strain or bonding, and at other charges its own lowest and some with a bond opened. The perfect crystal was searched likewise, with 8 in DFT.", "known_errors": "This kind of calculation missed its small check against measurements. In Si, r²SCAN binds neutral O 44% and neutral B 90% more strongly than measured, and neutral Au 53% more weakly, though measurements average over sites. A weaker check of sites, mostly against images of nitride alloys, passed with 9 of 10: in eight cases in GaN, AlN and diamond (four from one experiment) r²SCAN puts the solute on the observed side of the core, as its size alone would, and in GaN it picks the dislocation that gathers more Al, but not the one that gathers more Mg. Binding energies in other hosts, and the charge levels, are unchecked. In 15 repeats, a cell with 1.8 times the atoms changed r²SCAN's binding by 0.025 eV (3%) on average, and by up to 0.08 eV (20%) for a charged dopant in GaAs. In 5, a longer line changed it by 0.016 eV (1%) on average. In 29 random cases, two searches from different seeds, one twice as wide and neither with exchanges of atoms, gave main values within 0.05 eV in 25. For a vacancy and an interstitial in SiC they differed by 0.6 and 0.7 eV (19 and 66%). In 6 cases the energy at some charge differed by over 0.1 eV, so the other charges and the levels are less sure. On 67 bindings in 14 semiconductors, r²SCAN in VASP differed by 0.024 eV (2%) on average, and at most by 0.18 eV (43%), for Cu in InP. That leaves out five in which VASP ended in another spin state, and those in which it gave no value. In 58 tests of r²SCAN, PBEsol and RPBE on small cells, these settings gave forces within 0.5% of those at 600 eV with the default cores.", "doubts": ["A charged defect's binding here includes the electrostatic potential of a charged line, which depends on the distance to the other core, and in a real crystal on its screening."], "charge": {"at_the_core": -2, "in_the_perfect_crystal": -1}, "binding_energy_eV": {"r²SCAN": 1.6, "HSE06": 1.65, "dielectric-dependent r²SCAN hybrid": 1.64}, "agreement": "All find attraction. They span 0.05 eV, or 3% of their mean size.", "by_charge": {"+2": {"r²SCAN at the core": "leaves holes in a band", "r²SCAN in the perfect crystal": "4 B at 2.04–2.16 Å, 0.0 μB, and metastable, as freeing carriers to a band gains 0.26 eV"}, "+1": {"r²SCAN at the core": "not calculated", "r²SCAN in the perfect crystal": "4 B at 2.10–2.13 Å, 3.0 μB"}, "0": {"r²SCAN at the core": "4 B at 2.09–2.21 Å, 0.0 μB, and metastable, as freeing carriers to a band gains 0.13 eV", "r²SCAN in the perfect crystal": "4 B at 2.05–2.18 Å, 2.0 μB"}, "−1": {"r²SCAN at the core": "3 B + 1 P at 2.00–2.46 Å, 1.0 μB", "r²SCAN in the perfect crystal": "4 B at 2.05–2.23 Å, 1.0 μB", "binding_eV": {"r²SCAN": 1.47, "HSE06": 1.5}}, "−2": {"r²SCAN at the core": "3 B + 1 P at 2.02–2.53 Å, 0.0 μB", "r²SCAN in the perfect crystal": "4 B at 2.07 Å, 0.0 μB", "binding_eV": {"r²SCAN": 1.89, "HSE06": 1.97}}}, "charge_levels": {"about": "Transitions between the charges that count, in eV above the perfect crystal's valence edge, so with no shallow, hydrogen-like ones. HSE06 has only the charges that r²SCAN makes stable in or near its gap, at the core or in the crystal. The core's are given only within the window in which the clean core stays neutral, as judged by the clean array's bands and by opening a bond to trap two carriers.", "r²SCAN": {"crystal's_gap": 1.42, "in_the_perfect_crystal": {"+1/0": 0.01, "0/−1": 0.4, "−1/−2": 1.0}, "window": [0.15, 1.15], "at_the_core": {"−1/−2": 0.58}, "binding_eV_with_the_Fermi_level_at_the_window's_ends": [1.22, 1.89]}, "HSE06": {"crystal's_gap": 1.96, "in_the_perfect_crystal": {"+1/0": 0.13, "0/−1": 0.63, "−1/−2": 1.3}, "window": [0.16, 1.68], "at_the_core": {"−1/−2": 0.83}, "binding_eV_with_the_Fermi_level_at_the_window's_ends": [1.03, 1.97]}}, "by_place": {"about": "r²SCAN's binding at each unlike place that it relaxed, with the charge 0 there and in the perfect crystal. It leaves out 4 where the defect didn't hold that charge or the other dislocation changed, which may be lower.", "columns": ["x from the core's middle (Å)", "y", "the clean site's volume (% over the crystal's)", "nearest atoms", "binding (eV)"], "rows": [[-1.4, 1.9, 5.8, "4 B at 2.09–2.21 Å, with 0 μB, for 2 in the crystal", 0.94], [0.9, -3.4, -5.1, "4 B at 2.02–2.12 Å, with 0 μB, for 2 in the crystal", 0.32], [-8.9, 7.2, 0.0, "4 B at 2.03–2.16 Å", 0.04, "between the dislocations"]]}, "structures_in_r²SCAN": {"about": "Of the main states. Atoms are given in Å from the guest, with z along the line, and at the core y normal to {111}. The crystal's nearest neighbours are 1.96 Å apart. A Löwdin charge depends on its basis, and suits only a comparison of the two places.", "clean_core": {"period_ang": 6.42, "in_6.42_ang_of_line": {"rings_of_3_4_5_or_7_atoms": {"5": 3}, "atoms_without_their_four_usual_neighbours": {"P bonded to 3 B and 1 P": 2}}, "shortest_and_longest_bonds_ang": {"B–P": [1.9, 2.08], "P–P": [2.35, 2.35]}, "least_and_greatest_bond_angle_deg": [92, 123]}, "at_the_core": {"ang_from_the_core's_middle": 0.9, "side": "the extra half-plane's (compressed)", "clean_site's_Voronoi_volume_percent_over_the_crystal's": 9.4, "clean_site's_neighbours": {"B": 3, "P": 1}, "electron's_potential_energy_at_the_clean_site_over_the_far_atoms'_eV": -0.73, "nearest_atoms": "3 B + 1 P at 2.02–2.53 Å", "ang_off_its_site": 0.14, "host_atoms_that_moved_over_0.3_bonds": 0, "Lowdin_charge_e": 0.22, "moment_added_to_the_cell_muB": 0.0, "charge_correction_eV": 0.4, "atoms": ["Ga 0.00 0.00 0.00", "B -1.81 0.90 0.05", "B 0.02 -2.01 -0.31", "B 1.76 0.85 -0.62", "P 0.03 -0.01 2.53", "P 2.69 0.18 0.99", "P -2.55 0.17 -1.60", "P 0.95 -2.58 1.24", "P -2.66 0.19 1.60", "P -1.79 -2.54 -0.18", "P -1.43 2.78 0.33", "B 1.75 0.81 2.60", "P 1.54 2.76 -0.89", "P 0.93 -2.51 -1.93", "P 2.66 0.16 -2.17", "B 0.04 -1.91 2.87", "B 2.74 -1.81 1.12", "B 0.51 3.38 0.62"]}, "in_the_perfect_crystal": {"nearest_atoms": "4 B at 2.05–2.23 Å", "ang_off_its_site": 0.1, "host_atoms_that_moved_over_0.3_bonds": 0, "Lowdin_charge_e": 0.27, "moment_added_to_the_cell_muB": 1.0, "guest's_Hirshfeld_moment_muB": 0.16, "charge_correction_eV": 0.1, "atoms": ["Ga 0.00 0.00 0.00", "B -0.06 -2.05 -0.10", "B 1.91 0.74 -0.10", "B -1.05 0.74 1.60", "B -1.05 0.74 -1.82", "P -0.07 0.05 3.12", "P 2.74 0.05 1.51", "P 0.87 -2.60 1.51", "P 0.88 -2.61 -1.68", "P 2.76 0.05 -1.68", "P -1.89 -2.61 -0.08", "P 1.83 2.65 -0.08", "P -0.99 2.65 1.55", "P -2.83 0.05 1.55", "P -0.04 0.03 -3.28", "P -2.83 0.03 -1.67", "P -0.97 2.66 -1.67"]}}, "run_times": ["r²SCAN relaxation of the host alone in the dipole's cell, with a search for lower electronic states, in our DFT code (576 atoms): 23 s on one H100.", "a search of a defect's sites and shapes, with the learned potential PET-MAD, 2 runs (576 atoms): 216 to 388 s each on 16 vCPUs (AMD EPYC).", "r²SCAN relaxation of the defect in the dipole's cell, with a search for lower electronic states, in our DFT code, 20 runs (576 atoms): 20 to 146 s each on one H100.", "relaxations with a learned potential, and not DFT, 9 runs (576 atoms): 3 to 11 s each on one shared H100.", "HSE06 single point of the defect in the dipole's cell, with a search for lower electronic states, in our DFT code, 3 runs (576 atoms): 33 to 186 s each on one H100.", "HSE06 single point of the host alone in the dipole's cell, with a search for lower electronic states, in our DFT code (576 atoms): 33 s on one H100.", "r²SCAN relaxation of carriers that the clean core traps, in the dipole's cell, with a search for lower electronic states, in our DFT code, 2 runs (576 atoms): 20 to 26 s each on one H100.", "HSE06 single point of carriers that the clean core traps, in the dipole's cell, with a search for lower electronic states, in our DFT code (576 atoms): 36 s on one H100.", "dielectric-dependent r²SCAN hybrid single point of the defect in the dipole's cell, with a search for lower electronic states, in our DFT code (576 atoms): 48 s on one H100.", "dielectric-dependent r²SCAN hybrid single point of the host alone in the dipole's cell, with a search for lower electronic states, in our DFT code (576 atoms): 44 s on one H100.", "r²SCAN relaxation of the host alone in the perfect supercell, with a search for lower electronic states, in our DFT code (576 atoms): 20 s on one H100.", "r²SCAN relaxation of the defect in the perfect supercell, with a search for lower electronic states, in our DFT code, 8 runs (576 atoms): 20 to 151 s each on one H100.", "HSE06 single point of the defect in the perfect supercell, with a search for lower electronic states, in our DFT code, 5 runs (576 atoms): 34 to 268 s each on one H100.", "HSE06 single point of the host alone in the perfect supercell, with a search for lower electronic states, in our DFT code (576 atoms): 32 s on one H100.", "dielectric-dependent r²SCAN hybrid single point of the defect in the perfect supercell, with a search for lower electronic states, in our DFT code (576 atoms): 41 s on one H100.", "dielectric-dependent r²SCAN hybrid single point of the host alone in the perfect supercell, with a search for lower electronic states, in our DFT code (576 atoms): 41 s on one H100."]}